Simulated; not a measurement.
{"formula": "ZnMnRuO6", "space_group": "P4_2nm", "property": "band gap", "method": {"name": "HSE06, without phonons or spin–orbit coupling", "program": "dft", "known_error": "In our tests on 44 magnetic insulators of 3d metals, HSE06 missed the measured gap, mostly an edge of absorption, by 0.7 eV on average, and was usually too wide."}, "notes": ["Whether the gap is direct is judged in the zone of the magnetic cell, which is twice as large as the crystal's primitive cell and folds its bands.", "An atomic sphere holds only a third to three quarters of a 4d or 5d ion's spin.", "The remaining notes are on the crystal's structure and ground state.", "r²SCAN+U can choose the wrong magnetic order, or give one to a crystal that really has none."], "caution": "Some of these results are doubtful; see the notes after them.", "values": {"band_gap_eV": 1.18, "gap_type": "indirect", "least_direct_gap_eV": 1.23, "sizes_of_the_largest_moments_within_atomic_spheres_μB": {"Mn": 2.6, "Ru": 1.04, "O": 0.18}}, "structure": {"cell": {"a": 4.513, "c": 8.928}, "sites": [["Zn", "2a", 0, 0, 0], ["Mn", "2a", 0, 0, 0.3342], ["Ru", "2a", 0, 0, 0.6697], ["O", "4c", 0.1863, 0.1863, 0.4986], ["O", "4c", 0.2074, 0.2074, 0.8232], ["O", "4c", 0.2037, 0.2037, 0.1744]], "relaxed_in": "r²SCAN+U (U = 1.7 eV on Mn)", "starting_structure": "a calculated one from the Alexandria database"}, "ground_state": {"method": "r²SCAN+U", "program": "dft", "energy_above_hull_meV_per_atom": 73, "band_gap_eV": 0.21, "magnetic_order": "antiferromagnetic"}, "notes_on_the_results": {"notes": ["HSE06 can hold up moments and open a false gap in a compound of a 4d or 5d metal that is really a metal, as many ruthenates and molybdates are.", "The remaining notes are on the crystal's structure and ground state.", "The ground state leaves out spin–orbit coupling, which is strong on Ru, and can change or remove the moments, and with them the order and any gap."]}, "run_times": {"this_property": ["HSE06 single point with band energies, 3 runs (36 atoms, 32 k-points, spin-polarised): from 85 s (bands at 3 k-points) to 99 s (bands at 7 k-points) on 32 vCPUs (AMD EPYC), summing to 4.6 min."]}}